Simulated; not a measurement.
{"formula": "Cs3Hg2CdF9", "space_group": "P-3m1", "property": "band gap", "method": {"name": "HSE06, without phonons or spin–orbit coupling, but for the values that name the coupling", "program": "dft", "known_error": "In our tests on 31 oxides and halides of Zn, Cd, Ga, In, Ge, Sn or Sb, HSE06's gap was nearly always narrower than the measured one, by 0.55 eV on average."}, "notes": ["HSE06's band edges were sought on its k-mesh, at points where the ground state's bands lie at or near their edges, and where its own levels pointed to a narrower gap. So a place that symmetry doesn't fix is usually taken from those bands, and is only rough.", "The change that spin–orbit coupling makes to the gap is from HSE06 made self-consistent with it.", "Coordinates of k are in the reciprocal axes of the conventional cell."], "structure": {"cell": {"a": 6.432, "c": 7.88}, "sites": [["Cs", "1a", 0, 0, 0], ["Cs", "2d", "1/3", "2/3", 0.331], ["Hg", "2d", "1/3", "2/3", 0.828], ["Cd", "1b", 0, 0, 0.5], ["F", "3e", 0.5, 0, 0], ["F", "6i", 0.1634, 0.8366, 0.6624]], "relaxed_in": "r²SCAN", "starting_structure": "a calculated one from the Alexandria database"}, "values": {"band_gap_eV": 3.2, "gap_type": "indirect", "valence_top_at": "M", "conduction_bottom_at": "Γ", "least_direct_gap_eV": 3.58, "least_direct_gap_at": "near k = (0.06, 0, 0.12)", "band_gap_with_spin_orbit_eV": 3.1, "least_direct_gap_with_spin_orbit_eV": 3.47}, "ground_state": {"method": "r²SCAN", "program": "dft", "energy_above_hull_meV_per_atom": 0, "band_gap_eV": 1.96, "band_gap_with_spin_orbit_eV": 1.86, "magnetic_order": "none"}, "run_times": {"this_property": ["HSE06 single point with band energies, 2 runs (15 atoms): 32 s (18 k-points, bands at 2 k-points) and 35 s (36 k-points, bands at 3 k-points) on 16 vCPUs (Intel Xeon).", "HSE06+SOC single point with band energies (15 atoms, 18 k-points, bands at 2 k-points): 3.4 min on 16 vCPUs (Intel Xeon).", "Together these used 72 vCPU-minutes."]}}